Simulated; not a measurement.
{"formula": "BaMgZn4Al2", "space_group": "R-3m", "property": "relaxed structure and formation energy", "method": {"name": "r²SCAN", "program": "dft", "known_error": "On alloys and other crystals with few anions or none in our tests, it missed measured formation enthalpies by 0.05 eV per atom and volumes by 1.5% on average. Its competing phases and elements may have used any of our builds. Put on one zero, their energies agreed within 0.13 meV per atom in nine of ten, but about one magnetic run in fifty ended in another state."}, "notes": ["A learned potential took the relaxation's first steps, and DFT finished it. No distortion of lower symmetry was looked for, except any that an order of spins or orbitals brings, so the crystal may be unstable against one.", "The hull is built from a list of measured and predicted phases of these elements, in the same method. Most of those were relaxed by a learned potential and then loosely by DFT, which in a few left the potential's cell as it was.", "The states at the Fermi level are averaged over about 0.1 eV.", "A label such as Zn1 counts that element's sites, in the structure's order.", "Our list of phases has no other structure of this formula, so none was compared."], "structure": {"cell": {"a": 4.369, "c": 30.17}, "sites": [["Ba", "3a", 0, 0, 0], ["Mg", "3b", 0, 0, 0.5], ["Zn", "6c", 0, 0, 0.1231], ["Zn", "6c", 0, 0, 0.4089], ["Al", "6c", 0, 0, 0.2323]], "relaxed_in": "r²SCAN", "before_relaxation": {"source": "a calculated one from the Alexandria database", "space_group": "R-3m", "cell": {"a": 4.442, "c": 30.031}, "sites": [["Ba", "3a", 0, 0, 0], ["Mg", "3b", 0, 0, 0.5], ["Zn", "6c", 0, 0, 0.125], ["Zn", "6c", 0, 0, 0.4077], ["Al", "6c", 0, 0, 0.2332]]}}, "values": {"formation_energy_eV_per_atom": -0.133, "energy_above_hull_meV_per_atom": 110, "cohesive_energy_eV_per_atom": 2.24, "band_gap_eV": 0.0, "states_at_fermi_level_per_eV_per_atom": 0.34, "unenhanced_sommerfeld_coefficient_mJ_per_K2_per_mol_of_atoms": 0.8, "density_g_per_cm3": 4.76, "volume_Å3_per_atom": 20.78, "magnetic_order": "none", "dimensions_of_bonding": 3, "is_polar": false, "nearest_neighbours_Å": {"Zn–Al": 2.61, "Mg–Zn": 2.75, "Ba–Zn": 3.4}, "neighbours": {"Ba": "8 Zn (6 at 3.40 and 2 at 3.72 Å)", "Mg": "8 Zn (2 at 2.75 and 6 at 2.84 Å) and 6 Al at 3.21 Å", "Zn1": "4 Al (3 at 2.61 and 1 at 3.29 Å), 3 Mg at 2.84 Å, 3 Zn at 2.90 Å and 1 Ba at 3.72 Å [3 more Zn at 3.64 Å]", "Zn2": "3 Al at 2.64 Å, 1 Mg at 2.75 Å, 3 Zn at 2.90 Å and 3 Ba at 3.40 Å", "Al": "7 Zn (3 at 2.61, 3 at 2.64 and 1 at 3.29 Å) and 3 Mg at 3.21 Å"}, "shortest_distances_of_other_pairs_Å": {"Ba–Al": 3.96}, "lowest_mixture_of_other_formulas": [{"formula": "BaZnAl3", "space_group": "I4mm", "share_of_atoms": 0.387, "formation_energy_eV_per_atom": -0.29, "structure_is_by_analogy": true}, {"formula": "MgZn2", "space_group": "P6_3/mmc", "share_of_atoms": 0.232, "formation_energy_eV_per_atom": -0.165, "structure_is_from": "the Materials Project"}, {"formula": "Ba2Zn9Al", "space_group": "C2", "share_of_atoms": 0.214, "formation_energy_eV_per_atom": -0.272, "structure_is_from": "our own calculations"}, {"formula": "BaMg4Zn9", "space_group": "I4/mcm", "share_of_atoms": 0.167, "formation_energy_eV_per_atom": -0.204, "structure_is_by_analogy": true}], "energy_above_that_mixture_meV_per_atom": 110}, "notes_on_the_results": {"notes": ["The formation energy is relative to bcc Ba, hcp Mg, hcp Zn and fcc Al.", "No lower state came from starting with parallel spins."]}, "run_times": {"relaxation_and_ground_state": ["The learned potential PET-MAD, first guess at the structure, which DFT may not use (8 atoms): 12 s on 4 vCPUs (AMD EPYC).", "r²SCAN single point, 5 runs (8 atoms): from 7 s (242 k-points, light settings) to 12 s (64 k-points, spin-polarised) on 4 vCPUs, summing to 50 s.", "r²SCAN relaxation (8 atoms, 338 k-points, 5 steps): 10 s on 16 vCPUs (Intel Xeon).", "r²SCAN single point with band energies (8 atoms, 338 k-points, bands at 156 k-points): 9 s on 16 vCPUs (Intel Xeon).", "Together these used 9.2 vCPU-minutes."]}}